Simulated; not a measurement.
{"formula": "Mg3Sn4", "space_group": "R-3m", "property": "plasma frequency and Fermi velocity", "method": {"name": "r²SCAN", "program": "The DFT code and BoltzTraP2 26.3.1", "known_error": "In our tests on 28 metals, its plasma frequencies missed the measured ones by 13% in the median and were mostly too high, most of all in the magnets Fe and FeSn, at 1.7 and 2.6 times the measured."}, "notes": ["BoltzTraP2 interpolated the bands from 826 irreducible k-points. The sums over the Fermi surface are at 300 K, without spin–orbit coupling. The plasma frequency is Drude's, unscreened. All electrons are taken to have one mean free path λ, which isn't calculated. Correlations that make electrons heavier are left out.", "The remaining notes are on the crystal's structure and ground state.", "r²SCAN puts grey tin, the reference for Sn, about 0.1 eV per atom too far below white tin, the metal (against the real difference in Mehl et al., arXiv:2010.07168). So a metal's formation energy can be about 0.1 eV too high for each Sn atom, as our fit to measured intermetallics also finds, with a wide scatter. That changes its energy above the hull only where elemental Sn is a competing phase."], "structure": {"cell": {"a": 5.028, "c": 24.267}, "sites": [["Mg", "3a", 0, 0, 0], ["Mg", "6c", 0, 0, 0.2526], ["Sn", "6c", 0, 0, 0.1296], ["Sn", "6c", 0, 0, 0.3803]], "relaxed_in": "r²SCAN", "starting_structure": "a calculated one from the Alexandria database"}, "values": {"plasma_frequency_eV": 9.22, "rms_fermi_velocity_1e5_m_per_s": 14.8, "resistivity_times_mean_free_path_1e-16_ohm_m2": 8.75, "lowest_plasma_frequency_eV": 9.11, "highest_plasma_frequency_eV": 9.28, "resistivity_times_mean_free_path_along_best_axis_1e-16_ohm_m2": 8.71, "resistivity_times_mean_free_path_along_worst_axis_1e-16_ohm_m2": 8.84}, "ground_state": {"method": "r²SCAN", "program": "dft", "energy_above_hull_meV_per_atom": 153, "magnetic_order": "none"}, "notes_on_the_results": {"notes": ["The plasma frequency is 9.28 eV in the ab plane and 9.11 along c, with a root mean square of 9.22. On their own k-mesh, these sums have 0.38 states per eV and atom at the Fermi level.", "The resistivity times λ is 8.71 × 10⁻¹⁶ Ω m² in the ab plane and 8.84 along c, with a harmonic mean of 8.75."]}, "run_times": {"this_property": ["r²SCAN single point with band energies, 2 runs (7 atoms, 256 k-points): 14 s (bands at 58 k-points) and 19 s (bands at 132 k-points) on 4 vCPUs (AMD EPYC).", "r²SCAN single point with band energies, 5 runs (7 atoms, 256 k-points): from 10 s (bands at 396 k-points) to 13 s (bands at 826 k-points) on 16 vCPUs (AMD EPYC), summing to 57 s.", "BoltzTraP2, band interpolation and Boltzmann transport, 4 runs (7 atoms, 5 bands): from 14 s (132 irreducible k-points) to 17 s (826 irreducible k-points) on 4 vCPUs (AMD EPYC), summing to 60 s.", "Together these used 21 vCPU-minutes."]}}